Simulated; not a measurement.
{"material": "amorphous Si₆₃Y₂₅Al₁₂ oxynitride with 23% N", "nominal_atomic_percent": {"Al": 4.57, "N": 14.25, "O": 47.7, "Si": 23.97, "Y": 9.51}, "how_its_cells_were_made": "The learned potential PET-MAD-S 1.6 cooled 6 melts of about 99 atoms (starting temperature 3800 to 4300 K) at 83 to 95 K/ps, with its pressure corrected to DFT's, to 45% of their starting temperature, and then to 300 K in a few ps. VASP, in r²SCAN+rVV10 without spin, then relaxed each glass's atoms and volume at 0 K. Springs kept the hot anions from pairing. So fast a quench leaves more disorder than a real glass has, and the composition may really crystallise or unmix.", "cell": "Number 6 of 6. One cell's values scatter about the glass's.", "atoms_in_the_cell": {"Al": 4, "N": 14, "O": 48, "Si": 24, "Y": 10}, "structure": {"method": "A learned potential's quench, last relaxed in r²SCAN+rVV10 by our DFT code.", "cubic_cell_side_angstrom": 10.895, "positions_angstrom": {"Al": [[0.34, 2.02, 2.97], [10.1, 10.57, 6.56], [9.22, 10.87, 2.09], [4.16, 3.98, 4.96]], "N": [[5.86, 9.29, 3.23], [7.81, 2.39, 0.11], [4.92, 5.24, 6.13], [0.39, 0.38, 10.7], [6.56, 0.61, 4.89], [2.32, 5.63, 7.24], [8.59, 2.53, 6.04], [5.85, 3.26, 4.47], [6.18, 0.3, 9.91], [5.86, 1.53, 2.2], [3.01, 9.77, 3.91], [3.85, 1.53, 3.99], [8.62, 10.16, 3.61], [10.22, 9.01, 10.35]], "O": [[2.8, 3.19, 5.84], [2.59, 9.32, 6.65], [6.33, 5.59, 2.97], [2.2, 0.9, 7.85], [7.94, 10.66, 0.86], [7.83, 3.46, 2.56], [0.77, 7.26, 8.64], [7.3, 6.43, 6.91], [7.87, 5.78, 0.84], [9.01, 7.45, 8.62], [0.06, 1.12, 5.96], [2.42, 6.75, 1.97], [3.0, 6.85, 10.35], [5.81, 3.91, 1.1], [1.76, 8.86, 0.57], [10.66, 3.11, 4.24], [3.38, 0.5, 1.56], [8.9, 0.5, 9.36], [8.42, 10.76, 6.64], [6.54, 1.6, 7.41], [2.15, 3.42, 8.4], [4.82, 10.36, 7.69], [10.44, 9.17, 5.51], [1.39, 2.54, 1.61], [0.28, 3.77, 6.56], [10.53, 9.62, 1.95], [4.45, 1.99, 8.63], [0.21, 3.24, 10.36], [7.94, 5.03, 4.81], [7.66, 8.67, 5.2], [9.86, 1.6, 2.03], [1.51, 6.39, 4.47], [2.55, 1.91, 10.38], [10.47, 6.29, 10.59], [10.2, 5.3, 2.24], [9.49, 7.45, 3.71], [5.32, 6.25, 0.43], [10.01, 6.49, 6.37], [4.97, 8.8, 5.61], [3.38, 4.71, 3.46], [10.83, 10.15, 8.05], [4.28, 8.58, 1.05], [4.08, 7.23, 3.92], [1.41, 0.81, 3.58], [8.77, 4.8, 8.11], [4.24, 7.57, 7.69], [4.62, 5.34, 8.86], [3.25, 4.45, 0.05]], "Si": [[2.81, 6.26, 3.48], [10.35, 7.55, 9.5], [7.6, 1.16, 6.19], [0.44, 9.73, 0.57], [5.53, 0.76, 8.45], [2.85, 1.97, 8.78], [2.95, 0.33, 3.11], [7.71, 0.78, 10.45], [7.03, 4.23, 3.76], [1.88, 4.03, 6.88], [10.25, 10.53, 9.48], [4.39, 8.89, 4.0], [10.25, 2.59, 5.77], [2.93, 7.81, 0.83], [9.2, 8.84, 4.5], [4.03, 5.93, 7.4], [5.55, 1.63, 3.91], [7.04, 9.99, 4.22], [4.15, 5.66, 10.38], [8.81, 6.29, 7.49], [1.02, 1.96, 0.09], [4.14, 9.04, 7.0], [6.38, 5.45, 1.32], [6.86, 2.62, 1.44]], "Y": [[5.44, 10.34, 1.11], [7.07, 4.09, 6.95], [6.28, 6.88, 5.09], [9.4, 3.94, 0.69], [10.29, 5.41, 4.39], [2.34, 0.58, 5.75], [9.53, 7.2, 1.54], [1.12, 7.6, 6.5], [3.69, 2.81, 1.59], [1.38, 5.24, 9.61]]}}, "density": {"method": "The volume that VASP's r²SCAN+rVV10 gave after the learned potential's quench.", "known_error": "It was 4% from the measured density (root mean square) in 45 oxide glasses and dense films.", "g_per_cm3": 3.38}, "thermal_conductivity": {"method": "Calculated by the harmonic theory of Allen and Feldman, in r²SCAN+rVV10 without spin, by our plane-wave PAW DFT code. That relaxed the cell's atoms again at its volume, to 0.003 eV/Å, and found its force constants by perturbation theory, at 500 eV and Γ. They were interpolated to 4×4×4 wavevectors, with the long-ranged forces of the Born charges. A mode's diffusivity sums its couplings to the others by the heat flux, and we gave that sum's delta function a Gaussian's standard deviation of 1.4 meV, which is four spacings of the lower half of the modes. The modes have Bose–Einstein statistics, and the structure is frozen at every temperature. Anharmonicity, the long free paths of sound waves, any electrons' heat and a film's interfaces are left out.", "known_error": "It usually reads low, and it failed its check on films. For about 55 bulk oxide glasses at room temperature, it gave a median 0.8 of the measured value, and 0.65 to 1.1 for eight in ten. About a quarter of those were measured as diffusivities, which we multiplied by our own heat capacities. For 19 oxide and nitride films the median was 0.8 too, but that range was 0.5 to 1.6, and it predicted the changes between one laboratory's films no better than assuming none. In–Zn and In–Ga–Zn oxides read 0.45 to 0.75, and no oxide of Hf or Zr could be checked. Other temperatures are nearly unchecked, and the cold values can be much lower still, as Si₃N₄'s was at 100 K.", "at_300_k_w_per_m_k": 0.838, "along_x_y_and_z_at_300_k_w_per_m_k": [0.879, 0.814, 0.82], "by_temperature_w_per_m_k": {"100 K": 0.395, "150 K": 0.565, "200 K": 0.686, "250 K": 0.773, "300 K": 0.838, "400 K": 0.925, "500 K": 0.979, "600 K": 1.01}}, "dielectric_response": {"method": "Perturbation theory in r²SCAN+rVV10 by our DFT code, on a shifted 2×2×2 mesh, with the ions' part from the harmonic modes at Γ. One soft mode can dominate that part in a cell.", "known_error": "These weren't themselves checked against measurements. In 356 oxide cells both constants were a median 2% above those of a method in VASP, whose static constant erred by about 25% against measured oxides. That one was 1.6 to 1.8 times too high for five of nine films with much La or Zr, and only 0.4 to 0.6 of the four highest measured constants, those of Nb₂O₅, SrTa₂O₆, LaLuO₃ and a bismuth borate.", "electronic_dielectric_constant": 3.1, "static_dielectric_constant": 8.98, "mean_born_charges_e": {"Al": 2.7, "N": -2.24, "O": -1.92, "Si": 3.16, "Y": 3.67}}, "run_times": ["r²SCAN+rVV10 relaxation, perturbation theory with a field and Allen–Feldman sums in our DFT code (100 atoms): 418 s on 16 vCPUs (AMD EPYC)."]}